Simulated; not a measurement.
{"formula": "Ni13Ga2", "space_group": "P-1", "property": "electric field gradients and quadrupole couplings", "method": {"name": "r²SCAN", "program": "our DFT code", "known_error": "In our tests on 74 crystals, none a known magnet or with a U, 83 quadrupole couplings lay typically 10% from the measured ones, but small ones can be far off, and in four salts with nearly degenerate d orbitals Fe's Mössbauer splittings were mostly 1.6 to 3 times too large."}, "notes": ["The gradients are for atoms at rest. Vzz is the tensor's principal value of largest size. A coupling is the size of eQVzz/h, for the isotope's tabulated quadrupole moment Q (Stone, IAEA, INDC(NDS)-0833, 2021). A site's number counts its element's sites in the structure's order.", "The gradients are those of the magnetic state, whose order, uneven filling of the orbitals or slight distortion can give a site a gradient or an asymmetry that the structure's symmetry forbids. Where it makes a site's atoms differ, the largest is given. An NQR line leaves out the hyperfine field of that order, which would split it.", "The remaining notes are on the crystal's structure and ground state.", "r²SCAN can give a metal moments that are too large, or that the real one lacks, and can choose the wrong order."], "caution": "Some of these results are doubtful; see the notes after them.", "structure": {"cell": {"a": 5.516, "b": 5.573, "c": 6.094, "alpha": 68.33, "beta": 69.16, "gamma": 84.27}, "sites": [["Ni", "1a", 0, 0, 0], ["Ni", "2i", 0.0692, 0.7404, 0.3987], ["Ni", "2i", 0.1989, 0.2013, 0.1997], ["Ni", "2i", 0.2684, 0.9377, 0.6016], ["Ni", "2i", 0.3336, 0.6681, 1.0021], ["Ni", "2i", 0.3987, 0.3995, 0.3929], ["Ni", "2i", 0.47, 0.1292, 0.7987], ["Ga", "2i", 0.1423, 0.4651, 0.7861]], "relaxed_in": "r²SCAN", "starting_structure": "a calculated one from the Alexandria database"}, "values": {"sites": {"Ni1": {"Vzz_1e21_V_per_m2": 0.58, "asymmetry": 0.39, "isotope": "61Ni", "quadrupole_coupling_size_MHz": 2.27, "highest_NQR_line_MHz": 1.17}, "Ni2": {"Vzz_1e21_V_per_m2": -1.07, "asymmetry": 0.93, "isotope": "61Ni", "quadrupole_coupling_size_MHz": 4.17, "highest_NQR_line_MHz": 2.37}, "Ni3": {"Vzz_1e21_V_per_m2": -0.76, "asymmetry": 0.67, "isotope": "61Ni", "quadrupole_coupling_size_MHz": 2.98, "highest_NQR_line_MHz": 1.6}, "Ni4": {"Vzz_1e21_V_per_m2": 0.62, "asymmetry": 0.47, "isotope": "61Ni", "quadrupole_coupling_size_MHz": 2.41, "highest_NQR_line_MHz": 1.25}, "Ni5": {"Vzz_1e21_V_per_m2": 0.48, "asymmetry": 0.81, "isotope": "61Ni", "quadrupole_coupling_size_MHz": 1.89, "highest_NQR_line_MHz": 1.04}, "Ni6": {"Vzz_1e21_V_per_m2": 0.44, "asymmetry": 0.13, "isotope": "61Ni", "quadrupole_coupling_size_MHz": 1.72, "highest_NQR_line_MHz": 0.864}, "Ni7": {"Vzz_1e21_V_per_m2": -0.55, "asymmetry": 0.55, "isotope": "61Ni", "quadrupole_coupling_size_MHz": 2.14, "highest_NQR_line_MHz": 1.12}, "Ga": {"Vzz_1e21_V_per_m2": 2.03, "asymmetry": 0.45, "Vzz_axis": "along its bonds to Ga and Ni", "isotope": "69Ga", "quadrupole_coupling_size_MHz": 8.4, "highest_NQR_line_MHz": 4.34}}}, "ground_state": {"method": "r²SCAN", "program": "our DFT code", "energy_above_hull_meV_per_atom": 41, "magnetic_order": "ferromagnetic"}, "notes_on_the_results": {"notes": ["By Löwdin's projections, Ga's p orbital along the axis of Vzz holds 0.87 electrons, and the two across it 0.96 each on average. These counts move charge from anions to cations, so they compare only between sites with like neighbours, and to about 0.03 electron. In our tests an imbalance of under 0.2 electron followed the gradient poorly.", "The gradient at Ni1, Ni2, Ni3, Ni4, Ni5, Ni6 and Ni7 is less sure than the known error says. In our repeats of gradients over 0.3 × 10²¹ V/m² that passed our other checks, our DFT code's and VASP's sizes differed by over a quarter at 17 of 48 sites of Ni and 12 of 44 of Ir, against 4% of all others.", "At Ni1, Ni2, Ni3, Ni4, Ni5, Ni6 and Ni7, a coarser mesh of k-points may change the gradient by up to a quarter, or by 0.04 × 10²¹ V/m² where it is small.", "Where the asymmetry is near 1, Vzz's sign and axis say little."]}, "run_times": {"this_property": ["Our DFT code, r²SCAN single point with electric field gradients, 2 runs (15 atoms, spin-polarised): 5.6 min (1,296 k-points) and 6.5 min (567 k-points) on 16 vCPUs.", "Our DFT code, r²SCAN single point (15 atoms, 567 k-points, spin-polarised): 5.0 min on 16 vCPUs (Intel Xeon).", "Together these used 4.6 vCPU-hours."]}}